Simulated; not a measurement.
{"formula": "Ga2Te5", "space_group": "Cc", "property": "spin–orbit splittings at the band edges", "method": {"name": "r²SCAN with spin–orbit coupling", "program": "dft", "known_error": "In our tests on 11 semiconductors with no atom heavier than tellurium, r²SCAN's split-off energies were typically 5% under the measured ones (in Carrier and Wei, arXiv:cond-mat/0403409), while its gaps are usually too narrow, and its spin splittings have had only one test against measurement (Sakano et al., arXiv:1205.3005)."}, "notes": ["The bands, and so the gap, were made self-consistent with spin–orbit coupling, with no atom moved.", "The ground state's gap with the coupling is from another run, whose band edges were sought in another way.", "Coordinates of k are in the reciprocal axes of the conventional cell.", "The remaining notes are on the crystal's structure and ground state.", "Without spin–orbit coupling, a narrow gap in r²SCAN+rVV10 of a compound of Sb, Te, Hg or Tl can be too wide as well as too narrow."], "caution": "The crystal's structure or ground state is in some doubt; see the notes after the results.", "values": {"r²SCAN_gap_without_the_coupling_eV": 0.96, "r²SCAN_gap_with_the_coupling_eV": 0.85, "valence_top_at": "near k = (0.03, 1, −0.01)", "conduction_bottom_at": "near k = (0, 0.96, 0)", "valence_spin_splitting_meV": 100, "valence_spin_splitting_coefficient_α_eV_Å": 1.4, "conduction_spin_splitting_meV": 7, "conduction_spin_splitting_coefficient_α_eV_Å": 0.22}, "measured": ["Measured on Ga2Te5 (I4/m): smallest direct gap 1.36 eV (film, optical absorption corrected for scattering)."], "structure": {"cell": {"a": 4.163, "b": 16.073, "c": 13.542, "beta": 90.15}, "sites": [["Ga", "4a", 0, 0.0042, 0], ["Ga", "4a", 0.0011, 0.3869, 0.6572], ["Te", "4a", 0.0011, 0.3083, 0.0809], ["Te", "4a", 0.001, 0.2391, 0.731], ["Te", "4a", 0.0014, 0.0139, 0.1981], ["Te", "4a", 0.4987, 0.3558, 0.9294], ["Te", "4a", 0.4996, 0.1031, 0.9584]], "relaxed_in": "r²SCAN+rVV10", "starting_structure": "a calculated one from the Open Quantum Materials Database"}, "ground_state": {"method": "r²SCAN+rVV10", "program": "dft", "energy_above_hull_meV_per_atom": 8, "magnetic_order": "none"}, "notes_on_the_results": {"notes": ["Without the coupling, neither edge is a threefold level that lies clear of the other bands, so no split-off energy is given.", "Spins at the valence edge: the band's two branches lie 101 meV apart. The edge lies 0.047 Å⁻¹ from the zone-boundary point k = (0, 1, 0), where time reversal makes them meet, and 40 meV higher than the band there. Near that point they part by 2αk, with a linear coefficient α of 1.41 eV Å along [1 0 0], 0.57 along [0 1 0], and next to nothing at right angles to both. The spins keep mostly to one axis, along [0 1 0]. Their component along it makes up 90% of their squared length, with each direction of k weighted by its splitting squared. But the spin–orbit field that splits the branches keeps less to one axis than the spins do, since they follow it more fully along some axes than along others. The field's share, which is the largest α² over the sum of α² along α's three principal axes, is 86%, and counts as the overall share. Rashba's pattern makes up 21% of the spins' squared length, with the same weights.", "Spins at the conduction edge: the band's two branches lie 6.8 meV apart. The edge lies 0.016 Å⁻¹ from the zone-boundary point k = (0, 1, 0), where time reversal makes them meet, and 1.8 meV lower than the band there. Near that point they part by 2αk, with a linear coefficient α of 0.22 eV Å across [0 0 1] and next to nothing along it. The spins circle round the point at right angles to k, in Rashba's pattern. Their component along any one axis makes up at most 75% of their squared length, with each direction of k weighted by its splitting squared. But the spin–orbit field that splits the branches keeps less to one axis than the spins do, since they follow it more fully along some axes than along others. The field's share, which is the largest α² over the sum of α² along α's three principal axes, is 56%, and counts as the overall share. Rashba's pattern makes up 93% of the spins' squared length, with the same weights.", "The remaining notes are on the crystal's structure and ground state.", "The crystal's structure is within 0.1 Å of space group Cmc2_1.", "The crystal lies 8 meV per atom above another structure of this formula, one from the Materials Project in space group I4/m."]}, "run_times": {"this_property": ["r²SCAN single point (14 atoms, 24 k-points): 18 s on 4 vCPUs (AMD EPYC).", "r²SCAN single point (14 atoms, 96 k-points): 13 s on 16 vCPUs (AMD EPYC).", "r²SCAN single point with band energies, 2 runs (14 atoms, 24 k-points): 16 s (bands at 37 k-points) and 44 s (bands at 66 k-points) on 16 vCPUs.", "r²SCAN single point with band energies (14 atoms, 24 k-points, bands at 17 k-points): 37 s on 4 vCPUs (AMD EPYC).", "r²SCAN+SOC single point with band energies (14 atoms, 24 k-points, with a search for the band edges over many further k-points): 85 s on 16 vCPUs (AMD EPYC).", "Together these used 46 vCPU-minutes."]}}